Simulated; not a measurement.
{"formula": "AgPtSbO6", "space_group": "P-31c", "property": "a calculation that gave no result", "of": {"calculation": "the phonons' Boltzmann equation", "settings": {"functional": "r2SCAN", "temperature": 300, "grain": 100}}, "method": {"name": "the phonons' Boltzmann equation, for the crystal as relaxed in r²SCAN", "program": "dft"}, "notes": ["The remaining notes are on the crystal's structure and ground state.", "Without a U, r²SCAN can turn an insulating oxide or halide with moments into a metal.", "r²SCAN can give a metal moments that are too large, or that the real one lacks, and can choose the wrong order."], "structure": {"cell": {"a": 5.234, "c": 9.184}, "sites": [["Ag", "2b", 0, 0, 0], ["Pt", "2c", "1/3", "2/3", 0.25], ["Sb", "2d", "2/3", "1/3", 0.25], ["O", "12i", 0.003, 0.365, 0.1325]], "relaxed_in": "r²SCAN", "starting_structure": "a calculated one from the Alexandria database"}, "ground_state": {"method": "r²SCAN", "program": "dft", "energy_above_hull_meV_per_atom": 93, "magnetic_order": "antiferromagnetic"}, "notes_on_the_results": {"notes": ["The conductivity isn't settled, since in 7 of the 39 pairs of displaced supercells the electrons settled with other magnetic moments than the crystal's at rest. The supercells have other k-points and another smearing than the ground state, which can change a metal's moments too."]}, "run_times": {"this_calculation": ["Drawing of randomly displaced supercells: 2 s on 4 vCPUs (Intel Xeon).", "r²SCAN single point, 82 runs (spin-polarised): from 41 s (54 atoms, 30 k-points) to 11 min (90 atoms, 48 k-points) on 16 vCPUs, summing to 4.3 h.", "Together these used 69 vCPU-hours."]}}